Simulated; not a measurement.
{"formula": "SrLaBr5", "space_group": "P2_1/m", "property": "spin–orbit splittings at the band edges", "method": {"name": "r²SCAN with spin–orbit coupling", "program": "dft", "known_error": "In our tests on 11 semiconductors with no atom heavier than tellurium, r²SCAN's split-off energies were typically 5% under the measured ones (in Carrier and Wei, arXiv:cond-mat/0403409), while its gaps are usually too narrow, and its spin splittings have had only one test against measurement (Sakano et al., arXiv:1205.3005)."}, "notes": ["The bands, and so the gap, were made self-consistent with spin–orbit coupling, with no atom moved.", "The crystal has an inversion, which with time reversal keeps every level twofold, so no band's spins are split.", "Coordinates of k are in the reciprocal axes of the conventional cell.", "The remaining notes are on the crystal's structure and ground state.", "The gap of a halide in r²SCAN+rVV10 is typically 25 to 35% too narrow, by our tests."], "caution": "The crystal's structure or ground state is in some doubt; see the notes after the results.", "values": {"r²SCAN_gap_without_the_coupling_eV": 3.2, "r²SCAN_gap_with_the_coupling_eV": 3.12, "valence_top_at": "Γ", "conduction_bottom_at": "zone-boundary point k = (0, 0, 0.5)", "valence_spin_splitting_meV": 0, "valence_spin_splitting_coefficient_α_eV_Å": 0, "conduction_spin_splitting_meV": 0, "conduction_spin_splitting_coefficient_α_eV_Å": 0}, "structure": {"cell": {"a": 7.888, "b": 4.44, "c": 13.519, "beta": 88.35}, "sites": [["Sr", "2e", 0.0573, 0.25, 0.1484], ["La", "2e", 0.5723, 0.25, 0.6557], ["Br", "2e", 0.1632, 0.25, 0.9282], ["Br", "2e", 0.3096, 0.25, 0.4844], ["Br", "2e", 0.6574, 0.25, 0.2845], ["Br", "2e", 0.6423, 0.25, 0.8674], ["Br", "2e", 0.9451, 0.25, 0.6728]], "relaxed_in": "r²SCAN+rVV10", "starting_structure": "a calculated one from the Materials Project"}, "ground_state": {"method": "r²SCAN+rVV10", "program": "dft", "energy_above_hull_meV_per_atom": 82, "magnetic_order": "none"}, "notes_on_the_results": {"notes": ["Without the coupling, neither edge is a threefold level that lies clear of the other bands, so no split-off energy is given.", "The remaining notes are on the crystal's structure and ground state.", "The crystal's strongest bonds, judged by their lengths, formed layers before its relaxation, and now form a three-dimensional network.", "Another structure of this formula, one from Alexandria in space group P2_1/m too but with its atoms arranged differently, lies 50 meV per atom below the crystal."]}, "run_times": {"this_property": ["r²SCAN single point (14 atoms, 24 k-points): 17 s on 4 vCPUs (Intel Xeon).", "r²SCAN single point (14 atoms, 100 k-points): 13 s on 16 vCPUs (Intel Xeon).", "r²SCAN single point with band energies (14 atoms, 24 k-points, bands at 54 k-points): 16 s on 16 vCPUs (Intel Xeon).", "r²SCAN single point with band energies (14 atoms, 24 k-points, bands at 10 k-points): 12 s on 4 vCPUs (Intel Xeon).", "r²SCAN+SOC single point with band energies (14 atoms, 24 k-points, with a search for the band edges over many further k-points): 19 s on 16 vCPUs (Intel Xeon).", "Together these used 15 vCPU-minutes."]}}